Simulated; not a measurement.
{"formula": "Cu2BeGeSe4", "space_group": "I-42m", "property": "surface energy and work function", "of": {"face": "(1 1 0)", "terminations": ["Se, with 2 Cu at 0.09 Å beneath it as cut", "BeGeSe2, with Se at 1.81 Å beneath it as cut"]}, "method": {"name": "r²SCAN on a slab", "program": "dft", "known_error": "In our r²SCAN tests, work functions were 0.2 eV too low on average and up to 0.7 (37 faces of 16 crystals), and five elements' mean surface energies within 21% of measurement; compounds' are untested."}, "notes": ["The surface stress is rough: in our test on one face of a metal, it went from 0.8 to 1.9 N/m with the mesh and the thickness.", "The cut breaks 4.7 Cu–Se (2.38 Å), 2.3 Be–Se (2.27 Å) and 2.3 Ge–Se (2.42 Å) bonds per nm², for the two new faces together.", "The slab's two sides differ, so its energy and stress are their means, and any pair of numbers is in the order of the terminations.", "The slab is bare and stoichiometric. A learned potential (PET-OMat) chose its cut and starting positions, from which r²SCAN relaxed it, with its middle held. A reconstruction may have been missed, and no other thickness was tried.", "The remaining notes are on the crystal's structure and ground state.", "r²SCAN puts Cu's and Ag's filled d levels too high, so such a compound's gap is typically 0.6 to 1.1 eV too narrow, and can close."], "structure": {"cell": {"a": 5.382, "c": 11.213}, "sites": [["Cu", "4d", 0, 0.5, 0.25], ["Be", "2a", 0, 0, 0], ["Ge", "2b", 0, 0, 0.5], ["Se", "8i", 0.238, 0.238, 0.1225]], "relaxed_in": "r²SCAN", "starting_structure": "a calculated one, made by putting other elements into a structure from the Materials Project or the Crystallography Open Database and relaxing it with the learned potential PET-OMat", "slab": {"atoms": 24, "thickness_A": 11.4, "surface_cell": {"a": 6.78, "b": 6.78, "gamma": 111.7}}}, "values": {"mean_surface_energy_J_per_m2": 0.45, "work_function_eV": [5.43, 5.59], "mean_tensile_surface_stress_averaged_over_directions_N_per_m": 0.8, "outer_atoms_move_out_from_slab_middle_A": [{"Se": -0.05}, {"Se": 0.14, "Be": -0.45, "Ge": 0.18}]}, "ground_state": {"method": "r²SCAN", "program": "dft", "energy_above_hull_meV_per_atom": 36, "magnetic_order": "none"}, "run_times": {"this_property": ["The learned potential PET-OMat, first guess at the structure, which DFT may not use (8 atoms): 8 s on 4 vCPUs (Intel Xeon).", "The learned potential PET-OMat, screening and relaxations of candidate slabs, 3 runs (at most 112 atoms): from 43 s (1 face) to 4.0 min (13 faces) on 16 vCPUs, summing to 5.8 min.", "r²SCAN relaxation in a fixed cell (24 atoms, 36 k-points, cell with vacuum, 5 steps): 1.8 min on 4 vCPUs (AMD EPYC 9R45).", "r²SCAN single point, 3 runs: from 1.7 min (8 atoms, 1,152 k-points) to 2.2 min (8 atoms, 1,452 k-points) on 4 vCPUs, summing to 5.8 min.", "r²SCAN relaxation in a fixed cell, 2 runs (cell with vacuum): 60 s (24 atoms, 49 k-points, 5 steps) and 1.8 min (48 atoms, 21 k-points, 7 steps) on 16 vCPUs (Intel Xeon).", "r²SCAN single point, 3 runs: from 66 s (24 atoms, 121 k-points, cell with vacuum) to 2.5 min (48 atoms, 55 k-points, cell with vacuum) on 16 vCPUs (Intel Xeon), summing to 5.2 min.", "r²SCAN single point with band energies, 2 runs (cell with vacuum): 94 s (24 atoms, 121 k-points, bands at 28 k-points) and 1.9 min (48 atoms, 55 k-points, bands at 18 k-points) on 16 vCPUs.", "Together these used 5.1 vCPU-hours.", "These runs were for 3 cuts of its faces together."]}}